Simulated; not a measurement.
{"formula": "Rh2TeSeBr2", "space_group": "Cm", "property": "Bader charges", "method": {"name": "r²SCAN+rVV10, with Bader's analysis of the density", "program": "our DFT code", "known_error": "In our tests on over 100 crystals, our DFT code's and VASP's mean charges of an element differed by 0.01 e in the median, and by about 0.3 e at most, in perchlorates, where our DFT code's match a calculation with all the electrons."}, "notes": ["Sites are numbered by element in the order of the structure's list, and are given only where an element's atoms differ by 0.05 e or more.", "A Bader charge is not an oxidation state: in a salt it's usually smaller, and in an alloy it also counts how the atoms share the space.", "Our own script averages the atoms' charges, and gives any maximum of the density on a bond between two like atoms of a non-metal or metalloid to those atoms.", "The values leave out spin–orbit coupling."], "caution": "The crystal's structure or ground state is in some doubt; see the notes after the results.", "structure": {"cell": {"a": 13.274, "b": 3.641, "c": 6.663, "beta": 117.08}, "sites": [["Rh", "2a", 0, 0, 0], ["Rh", "2a", 0.4974, 0, 0.4854], ["Te", "2a", 0.6173, 0, 0.2741], ["Se", "2a", 0.8984, 0, 0.2261], ["Br", "2a", 0.1178, 0, 0.7797], ["Br", "2a", 0.3704, 0, 0.7013]], "relaxed_in": "r²SCAN+rVV10", "starting_structure": "a calculated one from the Open Quantum Materials Database"}, "values": {"mean_charges_e": {"Rh": 0.26, "Te": 0.38, "Se": -0.11, "Br": -0.39}, "charges_of_unlike_sites_e": {"Rh1": 0.2, "Rh2": 0.32, "Br1": -0.36, "Br2": -0.42}, "mean_basin_volumes_Å3": {"Rh": 16.4, "Te": 28.8, "Se": 25.8, "Br": 28.0}}, "ground_state": {"method": "r²SCAN+rVV10", "program": "our DFT code", "energy_above_hull_meV_per_atom": 11, "magnetic_order": "none"}, "notes_on_the_results": {"notes": ["The remaining notes are on the crystal's structure and ground state.", "In our tests on compounds of Rh, Ir, Pd, Pt or Au with oxygen or a halogen, so narrow a gap in r²SCAN+rVV10 was typically 45 to 65% narrower than HSE06's, which may itself be too wide."]}, "run_times": {"this_property": ["Our DFT code, r²SCAN+rVV10 single point with Bader charges (6 atoms, 288 k-points): 42 s on 4 vCPUs (Intel Xeon)."]}}